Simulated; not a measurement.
{"reaction": "[Al(C₃H₂O₄)(H₂O)₄]⁺ + C₃H₂O₄²⁻ ⇌ [Al(C₃H₂O₄)₂(H₂O)₂]⁻ + 2 H₂O", "what": "Binding of C₃H₂O₄²⁻, to give Al(III) with 2 × malonate, at a net charge of −1", "ligand": {"name": "malonate", "as_a_neutral_molecule": "C₃H₄O₄", "SMILES_without_its_movable_protons,_and_with_its_donors_numbered": "[O-:1]C(=[O:2])CC([O-:3])=[O:4]"}, "about": "An equilibrium in water at 25 °C and infinite dilution, of the sort that decides what wet etches, cleans and polishes dissolve and keep in solution. A complex here has one central atom, and is given in its lowest form found, with whatever number of bound waters that has. Ions and ligands are crossed to fill series, so many of these species would really precipitate, polymerise or react further, or form too slowly to be seen, and none of that is considered.", "series": ["Binding of C₃H₂O₄²⁻, to give M(III) with 2 × malonate, at a net charge of −1", "Binding of L, with a charge of −2, to give Al(III) with 2 × L, at a net charge of −1", "Binding of C₃H₂O₄²⁻, to give Al(III) with n × malonate, at a net charge of +3 − 2n"], "method": {"solvent": "There are two models of the water, both inside a continuum. The fuller one gives each solute 12 explicit outer waters, beyond any that are bound to its centre. The other has no outer waters. The continuum has no hydrogen bonds, and hydrates small or highly charged ions too weakly, so without outer waters a reaction that neutralises charge is often too favourable by many powers of ten.", "structures": "The learned potential OrbMol-v2, with a cheap continuum and corrections from DFT, searched the number of bound waters, the donors, the protons' places, the shape and the conformation. The lowest forms were then relaxed in B3LYP-D4 by PySCF, in C-PCM water with SMD's radii, with def2-SVP on H to F, def2-TZVP on heavier atoms (less the main groups' f functions), and diffuse functions on N, chalcogens and halogens. They were ranked by their free energy in ωB97M-V, the main method, less 8 kJ/mol for each bound water, which is our estimate of its gain from outer waters. The lowest was given outer waters, as were any close second and any likely form with one or two more bound waters, which may last only among outer ones. The lowest of those was then taken, by that method and the potential's vibrations, or by DFT's own where those were in doubt. It's used in every method. The model with no outer waters uses the form from which that cluster was begun, which needn't be its own lowest. Except under its clusters, a species is described below as it is with no outer waters.", "outer_waters": "The learned potential searched about 250 arrangements of the outer waters on that form, and B3LYP-D4 relaxed the whole of the likeliest cluster in which the solute keeps its protons and ligands. Its vibrations are from one-sided differences of DFT's forces, less the potential's estimate of their anharmonic error. A solute X has the chemical potential of X(H₂O)₁₂, less that of (H₂O)₁₂ at a twelfth of the liquid's concentration. One minimum so stands for the liquid's many arrangements. Bound waters may come off as it relaxes, which leaves more than 12 outer ones, and those further ones are subtracted at water's own chemical potential. The solute's conformation isn't searched again among the waters, so it may keep an inner hydrogen bond that they would really open. A free ligand, or an ion with only water's ligands, usually has the mean of two or three independent searches. Any CCSD(T) value with outer waters is ωB97M-V's, plus what CCSD(T) changes in the reaction without them, in which each proton is for this counted as H₃O⁺ less H₂O. There is none if a species has another form among the waters.", "free_energies": "All methods share the terms for nuclear motion: a rigid rotor with B3LYP-D4's unscaled harmonic vibrations, from differences of its forces, with Grimme's free-rotor entropy for modes under about 100 cm⁻¹. Small imaginary wavenumbers, which waters' nearly free turns often give, count as real. The terms include the spin's multiplicity and the symmetry number, which for a complex and its clusters is that of its donors on the nearest ideal polyhedron, halved if it's chiral and its ligand isn't. A linear complex has the whole molecule's, if that is larger. Other forms, conformers and orbital degeneracy aren't counted. Solutes are at 1 mol/L, and water is the pure liquid.", "energies": "Final energies are single points by PySCF, in the def2-TZVPD basis with density fitting, in SMD's continuum of water at 25 °C, with SMD18's radii for Br and I and at least 2 Å for each metal. Elements past Kr have def2's scalar-relativistic core potentials, and there is no other relativity, no spin–orbit coupling and no counterpoise correction. The second continuum is C-PCM, with 1.2 times the van der Waals radii (1.32 Å for H, and at least 2.4 Å for metals) and no surface tensions. The values in a vacuum are on the same structures. There most ions with two or more negative charges don't bind their last electrons, which only the basis holds in. CCSD(T) is a composite estimate of its basis limit in a vacuum, with ωB97M-V's solvation energy added: Hartree–Fock in quadruple zeta, MP2's correlation extrapolated from triple and quadruple zeta (both by PySCF), and Psi4's DLPNO-CCSD(T) less its local MP2 in triple zeta, with its normal cut-offs, but for a tight one on pairs and looser ones on triples. The bases are jun-cc-pV(n+d)Z for H, B to F and Al to Cl, cc-pwCVnZ for the d block, and aug-cc-pwCVnZ less its highest diffuse shell for the heavier p block, with core potentials from Cu on. The d block's outer cores and the heavier p block's d shells are correlated, and other cores are frozen. On 14 small reactions of ours, the local approximation was 0.014 eV (0.6% of their mean size) from canonical CCSD(T) on average, and at most 0.04 eV (3%), and bound every complex a little too weakly.", "water": "With outer waters, a water molecule's chemical potential is the step from (H₂O)₁₂ to (H₂O)₁₃, by the means of about 16 searches of each. Without them, it's that of one molecule in the continuum, at 55.34 mol/L.", "properties": "Charges, spins and Wiberg's bond orders are of ωB97M-V's orbitals in SMD, in intrinsic atomic orbitals that are built on the free atoms' Hartree–Fock orbitals. The frontier levels are that calculation's too, where the lowest empty one is often a diffuse state, and the dipole is about the centre of mass.", "tests": "Of 464 species that were searched again with twice the starts, 13 came out over 14 kJ/mol lower with outer waters, which is 2.5 powers of ten in a constant, and 13 as much higher. The largest fall was 25 kJ/mol. Of 925 searches of outer waters on ions that had several, 1 ended over 25 kJ/mol above their middle one, or the lower of two. Such a stray is left out, but wouldn't be noticed in a complex with a ligand, which nearly always has only one. In 189 reactions with no outer waters, ωB97M-V/def2-QZVPPD was 2.9 kJ/mol from the main method on average (4.2% of their free energies' mean size). In 189 reactions with no outer waters, ωB97M-V by Psi4 was 0.9 kJ/mol from the main method on average (1.3% of their free energies' mean size).", "runs": "The runs below include those on rival forms, whose warnings needn't apply to the forms that are used."}, "results": [{"model": "with 12 outer waters", "equation": "[Al(C₃H₂O₄)(H₂O)₄]⁺ + C₃H₂O₄²⁻ ⇌ [Al(C₃H₂O₄)₂(H₂O)₂]⁻ + 2 H₂O", "known_error": "Against 553 binding constants that were measured, or follow from measured constants, ωB97M-V's values with 12 outer waters were 2.5 powers of ten off on average (50% of their mean size), with a mean error of +1.8. The other methods' average misses were: PBE0-D3(BJ) 3.3, r²SCAN-D4 2.9, CCSD(T) 2.5 (on 131). Between like-charged cases that differ only in the ion or the ligand, the 2741 changes were off by 67% of their measured mean size, and 92% of the 1754 of a power of ten or more had the right sign. Within one oxidation state, the 2708 changes were off by 67% of their measured mean size, and 92% of the 1736 of a power of ten or more had the right sign. The check of ωB97M-V, whose marks were 2 powers of ten, 50% and 85%, was missed. For the 172 with a ligand that we class, like this one, as binding by two donors, the mean error was +2.3, with a standard deviation of 1.8. For the 7 with this case's charges, the mean error was +0.3, with a standard deviation of 2.8. For the 10 with this ion, the mean error was +3.8, with a standard deviation of 4.7. For the 6 with this ligand, the mean error was +1.2, with a standard deviation of 2.1.", "scatter": "Independent searches of one solute's outer waters scatter by about 6 kJ/mol, which here is a standard deviation of about 1.5 in the value.", "log₁₀ K of binding": {"ωB97M-V": 8.3, "PBE0-D3(BJ)": 7.7, "r²SCAN-D4": 7.1, "CCSD(T)": 8.5}, "agreement": "The 4 methods agree in sign, and span 1.4, or 17% of ωB97M-V's value. They share the structures and the model of the water, whose errors aren't in that spread."}, {"model": "with no outer waters", "equation": "[Al(C₃H₂O₄)(H₂O)₄]⁺ + C₃H₂O₄²⁻ ⇌ [Al(C₃H₂O₄)₂(H₂O)₂]⁻ + 2 H₂O", "known_error": "Against 553 binding constants that were measured, or follow from measured constants, ωB97M-V's values with no outer waters were 9.3 powers of ten off on average (185% of their mean size), with a mean error of +9.3. The other methods' average misses were: PBE0-D3(BJ) 10.0, r²SCAN-D4 10.1, LC-ωPBE-D3(BJ) 10.4, CCSD(T) 9.1 (on 188). Between like-charged cases that differ only in the ion or the ligand, the 2741 changes were off by 121% of their measured mean size, and 93% of the 1754 of a power of ten or more had the right sign. Within one oxidation state, the 2708 changes were off by 120% of their measured mean size, and 93% of the 1736 of a power of ten or more had the right sign. The check of ωB97M-V, whose marks were 2 powers of ten, 50% and 85%, was missed. For the 172 with a ligand that we class, like this one, as binding by two donors, the mean error was +9.8, with a standard deviation of 4.6. For the 7 with this case's charges, the mean error was +9.1, with a standard deviation of 3.3. For the 10 with this ion, the mean error was +20.4, with a standard deviation of 11.9. For the 6 with this ligand, the mean error was +11.8, with a standard deviation of 3.9.", "log₁₀ K of binding": {"ωB97M-V": 19.8, "PBE0-D3(BJ)": 19.8, "r²SCAN-D4": 19.6, "LC-ωPBE-D3(BJ)": 20.1, "CCSD(T)": 20.1}, "agreement": "The 5 methods agree in sign, and span 0.5, or 3% of ωB97M-V's value. They share the structures and the model of the water, whose errors aren't in that spread.", "in_another_continuum": {"ωB97M-V in C-PCM": 28.6}}], "free_energy's_parts_kJ_per_mol": {"ωB97M-V energy in a vacuum": -1098.0, "ωB97M-V SMD solvation": 991.1, "B3LYP-D4 nuclear motion, with spin and symmetry": -6.3, "total with no outer waters": -113.1, "ωB97M-V change to the model with outer waters": 66.0, "total with 12 outer waters": -47.1}, "species": [{"species": "[Al(C₃H₂O₄)(H₂O)₄]⁺", "spin": "singlet", "coordination_number": 6, "shape": "octahedral", "opposite_each_other": ["H₂O and H₂O", "H₂O and carboxyl O of C₃H₂O₄", "H₂O and carboxyl O of C₃H₂O₄"], "bonds_to_the_centre": [{"donor": "carboxyl O of C₃H₂O₄", "B3LYP-D4_lengths_Å": [1.828, 1.836], "ωB97M-V_bond_orders": [0.46, 0.45]}, {"donor": "H₂O", "B3LYP-D4_lengths_Å": [1.924, 1.944, 1.945, 1.947], "ωB97M-V_bond_orders": [0.35, 0.35, 0.34, 0.35]}], "ωB97M-V_charges_e": {"Al": 1.51, "C₃H₂O₄": -1.38, "H₂O, on average": 0.22}, "most_positive_proton": {"on": "O", "ωB97M-V_charge_e": 0.456, "B3LYP-D4_bond_length_Å": 0.972}, "ωB97M-V_levels_eV": {"highest filled": -10.139, "lowest empty": 0.393}, "ωB97M-V_dipole_D": 23.25, "ωB97M-V_SMD_solvation_energy_kJ_per_mol": -521.3, "CCSD_T1_diagnostic": 0.0135, "B3LYP-D4_zero_point_energy_kJ_per_mol": 412.0, "symmetry_number": 2, "searched": {"relaxations by the learned potential": 660, "constitutions ranked by DFT": 67, "forms that DFT began to relax": 11}, "other_forms": [{"form": "[Al(C₃H₃O₄)(OH)(H₂O)₄]⁺", "spin": "singlet", "shape": "octahedral", "donors": {"carboxyl O of C₃H₃O₄": 1, "H₂O": 4, "OH": 1}, "the_ligands'_movable_protons_are_on": {"carboxyl O": 1}, "free_energy_above_it_with_no_outer_waters_kJ_per_mol": {"ωB97M-V": 39.2, "PBE0-D3(BJ)": 35.1, "r²SCAN-D4": 29.5, "LC-ωPBE-D3(BJ)": 41.5}}], "its_clusters_with_outer_waters": [{"hydrogen_bonds_given_to_the_outer_waters": 8, "hydrogen_bonds_taken_from_them": 3, "ωB97M-V_charge_on_them_e": 0.55, "B3LYP-D4_bonds_to_the_centre_Å": {"carboxyl O of C₃H₂O₄": [1.878, 1.88], "H₂O": [1.892, 1.904, 1.912, 1.93]}, "ωB97M-V_chemical_potential_less_that_with_no_outer_waters_kJ_per_mol": -68.2}]}, {"species": "C₃H₂O₄²⁻", "spin": "singlet", "ωB97M-V_most_negative_donor's_charge_e": -0.79, "ωB97M-V_levels_eV": {"highest filled": -9.178, "lowest empty": 1.145}, "ωB97M-V_dipole_D": 4.65, "ωB97M-V_SMD_solvation_energy_kJ_per_mol": -908.0, "CCSD_T1_diagnostic": 0.0183, "B3LYP-D4_zero_point_energy_kJ_per_mol": 134.9, "symmetry_number": 1, "searched": {"relaxations by the learned potential": 176, "constitutions ranked by DFT": 1, "forms that DFT began to relax": 2}, "its_clusters_with_outer_waters": [{"hydrogen_bonds_given_to_the_outer_waters": 0, "hydrogen_bonds_taken_from_them": 9, "ωB97M-V_charge_on_them_e": -0.65, "ωB97M-V_chemical_potential_less_that_with_no_outer_waters_kJ_per_mol": -29.5}, {"hydrogen_bonds_given_to_the_outer_waters": 0, "hydrogen_bonds_taken_from_them": 9, "ωB97M-V_charge_on_them_e": -0.65, "ωB97M-V_chemical_potential_less_that_with_no_outer_waters_kJ_per_mol": -34.2}, {"hydrogen_bonds_given_to_the_outer_waters": 0, "hydrogen_bonds_taken_from_them": 9, "ωB97M-V_charge_on_them_e": -0.63, "ωB97M-V_chemical_potential_less_that_with_no_outer_waters_kJ_per_mol": -34.3}]}, {"species": "[Al(C₃H₂O₄)₂(H₂O)₂]⁻", "spin": "singlet", "coordination_number": 6, "shape": "octahedral", "opposite_each_other": ["H₂O and carboxyl O of C₃H₂O₄", "H₂O and carboxyl O of C₃H₂O₄", "carboxyl O of C₃H₂O₄ and carboxyl O of C₃H₂O₄"], "bonds_to_the_centre": [{"donor": "carboxyl O of C₃H₂O₄", "B3LYP-D4_lengths_Å": [1.852, 1.852, 1.868, 1.868], "ωB97M-V_bond_orders": [0.43, 0.43, 0.42, 0.42]}, {"donor": "H₂O", "B3LYP-D4_lengths_Å": [1.989, 1.989], "ωB97M-V_bond_orders": [0.32, 0.32]}], "ωB97M-V_charges_e": {"Al": 1.43, "C₃H₂O₄, on average": -1.41, "H₂O, on average": 0.2}, "most_positive_proton": {"on": "O", "ωB97M-V_charge_e": 0.444, "B3LYP-D4_bond_length_Å": 0.972}, "ωB97M-V_levels_eV": {"highest filled": -9.95, "lowest empty": 0.644}, "ωB97M-V_dipole_D": 14.89, "ωB97M-V_SMD_solvation_energy_kJ_per_mol": -376.5, "CCSD_T1_diagnostic": 0.0157, "B3LYP-D4_zero_point_energy_kJ_per_mol": 423.5, "symmetry_number": 1.0, "searched": {"relaxations by the learned potential": 616, "constitutions ranked by DFT": 64, "forms that DFT began to relax": 9}, "B3LYP-D4_harmonic_wavenumbers_cm⁻¹": "35i 38 48 50 81 93 97 117 130 177 186 190 228 234 245 276 296 320 343 361 399 413 413 417 430 448 450 493 499 562 566 652 653 655 691 735 747 816 820 964 969 970 970 986 991 1174 1174 1295 1296 1344 1353 1383 1384 1414 1434 1581 1582 1636 1636 1660 1676 3048 3048 3159 3160 3739 3744 3813 3814", "B3LYP-D4_atoms_Å": "Al 0.000 0.000 0.000; O -0.713 0.431 -1.672; C -1.916 0.795 -1.967; O -2.270 1.050 -3.124; C -2.934 0.871 -0.834; C -2.427 1.409 0.497; O -1.253 1.033 0.891; O -3.144 2.152 1.174; H -3.812 1.441 -1.157; H -3.260 -0.167 -0.644; O -0.985 -1.576 0.193; C -0.877 -2.680 -0.466; O -1.591 -3.665 -0.239; C 0.153 -2.740 -1.588; C 1.481 -2.042 -1.327; O 1.451 -0.900 -0.718; O 2.534 -2.554 -1.720; H -0.303 -2.222 -2.452; H 0.329 -3.781 -1.881; O 1.145 1.622 -0.124; O 0.782 -0.323 1.800; H 1.707 -0.620 1.828; H 2.107 1.510 -0.043; H 0.905 2.377 0.439; H 0.697 0.380 2.466", "its_clusters_with_outer_waters": [{"hydrogen_bonds_given_to_the_outer_waters": 4, "hydrogen_bonds_taken_from_them": 8, "ωB97M-V_charge_on_them_e": -0.14, "B3LYP-D4_bonds_to_the_centre_Å": {"carboxyl O of C₃H₂O₄": [1.849, 1.853, 1.907, 1.914], "H₂O": [1.916, 1.916]}, "ωB97M-V_chemical_potential_less_that_with_no_outer_waters_kJ_per_mol": -52.9}], "the_first_cluster's_B3LYP-D4_atoms_Å": "Al 0.000 0.000 0.000; O -0.597 0.650 -1.690; C -1.766 1.062 -2.035; O -2.069 1.302 -3.214; C -2.832 1.227 -0.958; C -2.344 1.582 0.433; O -1.274 1.033 0.863; O -3.001 2.368 1.146; H -3.589 1.942 -1.297; H -3.328 0.243 -0.868; O -1.229 -1.464 -0.097; C -1.195 -2.509 -0.838; O -2.020 -3.437 -0.722; C -0.125 -2.599 -1.915; C 1.248 -2.092 -1.508; O 1.312 -1.009 -0.825; O 2.270 -2.709 -1.858; H -0.462 -1.949 -2.743; H -0.056 -3.622 -2.298; O 1.217 1.474 0.127; O 0.585 -0.673 1.696; H 1.566 -0.691 1.876; H 2.126 1.414 -0.287; H 1.274 1.927 1.014; H 0.076 -0.466 2.533; O 4.263 -1.334 -0.523; H 3.627 -1.892 -1.039; H 5.140 -1.725 -0.653; O -3.459 -4.016 1.566; H -2.944 -3.819 0.746; H -2.931 -4.678 2.037; O -0.994 -0.229 3.784; H -1.758 -0.648 3.318; H -1.183 0.736 3.756; O 1.198 2.668 2.515; H 0.272 2.648 2.858; H 1.709 2.143 3.150; O 3.489 1.261 -1.240; H 2.956 1.135 -2.059; H 3.844 0.369 -1.029; O -5.361 3.527 0.304; H -5.742 3.914 1.106; H -4.521 3.108 0.603; O 1.644 0.979 -3.327; H 1.569 1.854 -3.739; H 0.840 0.898 -2.763; O -0.510 -0.106 -5.070; H -1.084 0.396 -4.448; H 0.381 0.056 -4.713; O -1.423 2.531 3.429; H -1.769 3.153 4.086; H -2.053 2.551 2.666; O 3.238 -0.728 1.980; H 3.560 -1.381 2.619; H 3.636 -0.994 1.116; O -1.954 -5.775 -2.185; H -1.966 -4.931 -1.677; H -2.699 -6.283 -1.831; O -2.941 -1.328 2.154; H -2.390 -1.289 1.343; H -3.206 -2.272 2.180"}], "run_times": ["a search by a learned potential (OrbMol-v2, with a cheap continuum), with single points by B3LYP-D4 in C-PCM water in PySCF (25 atoms): 405 s on 16 vCPUs (AMD EPYC).", "relaxation of the likeliest forms by B3LYP-D4 in C-PCM water, in PySCF, 2 runs (25 atoms): 444 to 873 s each on 8 vCPUs (AMD EPYC).", "a search by a learned potential (OrbMol-v2, with a cheap continuum), with single points and forces by B3LYP-D4 in C-PCM water in PySCF, 4 runs (25 to 31 atoms): 414 to 944 s each on 16 vCPUs (AMD EPYC, Intel Xeon).", "a search by a learned potential (OrbMol-v2, with a cheap continuum), with single points by B3LYP-D4 in C-PCM water in PySCF, 2 runs (3 to 9 atoms): 18 to 68 s each on 8 vCPUs (AMD EPYC).", "relaxation of the likeliest forms by B3LYP-D4 in C-PCM water, in PySCF, 2 runs (3 to 9 atoms): 17 to 71 s each on 4 vCPUs (AMD EPYC).", "vibrations by B3LYP-D4 in C-PCM water, in PySCF, 2 runs (3 to 9 atoms): 5 to 139 s each on 4 vCPUs (AMD EPYC).", "def2-TZVPD single points in PySCF, in four functionals in SMD water, and in ωB97M-V also in C-PCM and a vacuum, 7 runs (3 to 25 atoms): 11 to 1,437 s each on 4 vCPUs (AMD EPYC).", "vibrations by B3LYP-D4 in C-PCM water, in PySCF, 3 runs (22 to 25 atoms): 389 to 939 s each on 16 vCPUs (AMD EPYC).", "a search of outer waters by a learned potential (OrbMol-v2, with a cheap continuum), 5 runs (45 to 61 atoms): 874 to 1,721 s each on 32 vCPUs (AMD EPYC, Intel Xeon).", "relaxation with outer waters by B3LYP-D4 in C-PCM water, in PySCF, 4 runs (45 to 58 atoms): 663 to 1,092 s each on 16 vCPUs (AMD EPYC, Intel Xeon).", "vibrations with outer waters by B3LYP-D4 in C-PCM water, in PySCF, 10 runs (45 to 61 atoms): 1,426 to 3,303 s each on 32 vCPUs (AMD EPYC, Intel Xeon).", "def2-TZVPD single points in PySCF, in three functionals in SMD water, 2 runs (58 to 61 atoms): 962 to 1,845 s each on 32 vCPUs (AMD EPYC, Intel Xeon).", "def2-TZVPD single points in PySCF, in three functionals in SMD water, 3 runs (45 atoms): 601 to 664 s each on 16 vCPUs (AMD EPYC).", "relaxation of the likeliest forms by B3LYP-D4 in C-PCM water, in PySCF (28 atoms): 993 s on 16 vCPUs (AMD EPYC).", "def2-TZVPD single points in PySCF, in four functionals in SMD water, and in ωB97M-V also in C-PCM and a vacuum, 4 runs (25 to 28 atoms): 808 to 940 s each on 8 vCPUs (AMD EPYC, Intel Xeon).", "relaxation with outer waters by B3LYP-D4 in C-PCM water, in PySCF (61 atoms): 811 s on 32 vCPUs (AMD EPYC)."]}